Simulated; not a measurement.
{"formula": "SrCdMn2Cl8", "space_group": "P2/m", "property": "Bader charges", "method": {"name": "r²SCAN+U+rVV10 (U = 1.7 eV on Mn), with Bader's analysis of the density", "program": "our DFT code", "known_error": "In our tests on over 100 crystals, our DFT code's and VASP's mean charges of an element differed by 0.01 e in the median, and by about 0.3 e at most, in perchlorates, where our DFT code's match a calculation with all the electrons."}, "notes": ["Sites are numbered by element in the order of the structure's list, and are given only where an element's atoms differ by 0.05 e or more.", "A Bader charge is not an oxidation state: in a salt it's usually smaller, and in an alloy it also counts how the atoms share the space.", "Our own script averages the atoms' charges, and gives any maximum of the density on a bond between two like atoms of a non-metal or metalloid to those atoms.", "The remaining notes are on the crystal's structure and ground state.", "In our tests on five chlorides and bromides, the gap in r²SCAN with a U was up to 1.5 eV too narrow.", "r²SCAN+U+rVV10 can choose the wrong magnetic order, or give one to a crystal that really has none."], "structure": {"cell": {"a": 6.017, "b": 7.859, "c": 6.315, "beta": 90.73}, "sites": [["Sr", "1a", 0, 0, 0], ["Cd", "1b", 0, 0.5, 0], ["Mn", "2l", 0.5, 0.2582, 0.5], ["Cl", "2m", 0.2785, 0, 0.6378], ["Cl", "2n", 0.2651, 0.5, 0.6554], ["Cl", "4o", 0.2572, 0.2693, 0.17]], "relaxed_in": "r²SCAN+U+rVV10 (U = 1.7 eV on Mn)", "starting_structure": "a calculated one from the Alexandria database"}, "values": {"mean_charges_e": {"Sr": 1.62, "Cd": 1.24, "Mn": 1.48, "Cl": -0.73}, "charges_of_unlike_sites_e": {"Cl1": -0.77, "Cl2": -0.71, "Cl3": -0.72}, "mean_basin_volumes_Å3": {"Sr": 18.1, "Cd": 16.0, "Mn": 11.7, "Cl": 30.1}}, "ground_state": {"method": "r²SCAN+U+rVV10", "program": "our DFT code", "energy_above_hull_meV_per_atom": 53, "magnetic_order": "antiferromagnetic"}, "run_times": {"this_property": ["Our DFT code, r²SCAN+U+rVV10 single point with Bader charges (24 atoms, 72 k-points, spin-polarised): 57 s on 16 vCPUs (Intel Xeon)."]}}